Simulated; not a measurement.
{"formula": "Co3F8·2H2O", "space_group": "P-1", "property": "relaxed structure and formation energy", "method": {"name": "r²SCAN+U (U = 2.3 eV on Co)", "program": "dft", "known_error": "On oxides and halides with a U in our tests, it missed measured formation enthalpies by 0.03 eV per atom and volumes by 1% on average. Its competing phases and elements may have used any of our builds. Put on one zero, their energies agreed within 0.13 meV per atom in nine of ten, but about one magnetic run in fifty ended in another state."}, "notes": ["The hull is built from a list of measured and predicted phases of these elements, in the same method. Most of those were relaxed by a learned potential and then loosely by DFT, which in a few left the potential's cell as it was.", "The energies of the metals with a U, and of O₂, F₂ and Cl₂, each have a shift that is fitted to measured formation enthalpies.", "In our tests on fluorides of Cr and Co, the method favoured the metal's higher valence by about 0.2 eV per metal atom, which bears on the energy above the hull.", "The formation energy leaves out zero-point energy, which matters with so much hydrogen.", "A label such as Co1 counts that element's sites, in the structure's order.", "The formation energy is relative to Co's fitted energy, O₂'s fitted energy, H₂ molecules and F₂'s fitted energy.", "Our list of phases has no other structure of this formula, so none was compared.", "In our tests on five chlorides and bromides, the gap in r²SCAN with a U was up to 1.5 eV too narrow. We have tested no fluoride, whose gap may be several eV too narrow.", "r²SCAN+U can choose the wrong magnetic order, or give one to a crystal that really has none.", "With a U, an order of the d orbitals can distort a crystal far more than it really does."], "caution": "Some of these results are doubtful; see the notes after them.", "structure": {"cell": {"a": 5.195, "b": 5.307, "c": 7.228, "alpha": 70.51, "beta": 71, "gamma": 89.66}, "sites": [["Co", "1a", 0, 0, 0], ["Co", "1e", 0.5, 0.5, 0], ["Co", "1f", 0.5, 0, 0.5], ["O", "2i", 0.2583, 0.7563, 0.4453], ["H", "2i", 0.108, 0.8194, 0.3948], ["H", "2i", 0.3275, 0.6168, 0.3896], ["F", "2i", 0.1533, 0.0775, 0.701], ["F", "2i", 0.1699, 0.674, 0.0558], ["F", "2i", 0.3054, 0.1955, 0.9912], ["F", "2i", 0.4212, 0.3394, 0.2862]], "relaxed_in": "r²SCAN+U (U = 2.3 eV on Co)", "before_relaxation": {"source": "a calculated one from the Open Quantum Materials Database", "space_group": "C2/m", "cell": {"a": 6.973, "b": 7.061, "c": 6.979, "beta": 117.95}, "sites": [["Co", "2a", 0, 0, 0], ["Co", "4f", 0.25, 0.25, 0.5], ["O", "4i", 0.2637, 0, 0.9652], ["H", "8j", 0.2023, 0.3887, 0.0993], ["F", "4h", 0, 0.1695, 0.5], ["F", "4i", 0.351, 0, 0.5571], ["F", "8j", 0.1285, 0.2191, 0.2059]]}}, "values": {"formation_energy_eV_per_atom": -1.825, "energy_above_hull_meV_per_atom": 26, "band_gap_eV": 0.94, "gap_is_direct": false, "least_direct_gap_eV": 0.96, "density_g_per_cm3": 3.43, "volume_Å3_per_atom": 10.38, "magnetic_order": "ferrimagnetic", "kind_of_order_is_decided_in_this_method": false, "net_moment_μB_per_formula_unit": 3.0, "dimensions_of_bonding": 3, "is_polar": false, "nearest_neighbours_Å": {"O–H": 0.97, "H–F": 1.72, "Co–F": 1.86, "Co–O": 2.02}, "neighbours": {"Co1 and Co2": "6 F at 1.86 to 1.94 Å [CoF₆ octahedron]", "Co3": "2 O at 2.02 Å and 4 F (2 at 2.05 and 2 at 2.08 Å) [CoO₂F₄ octahedron, angles 82 to 98°]", "O": "2 H at 0.97 and 0.98 Å (107° apart) and 1 Co at 2.02 Å", "H1": "1 O at 0.98 Å, facing 1 F at 1.72 Å (O–H···F 178°)", "H2": "1 O at 0.97 Å, facing 1 F at 1.86 Å (O–H···F 174°)", "F1": "1 H at 1.72 Å (bonded to another atom) and 2 Co at 1.94 and 2.05 Å (Co–F–Co 136°)", "F2 and F3": "2 Co at 1.87 to 1.94 Å (148 to 155° apart)", "F4": "2 Co at 1.86 and 2.08 Å (140° apart)"}, "shortest_distances_of_other_pairs_Å": {"Co–Co": 3.7}, "lowest_mixture_of_other_formulas": [{"formula": "CoF2", "space_group": "P4_2/mnm", "share_of_atoms": 0.529, "formation_energy_eV_per_atom": -2.363, "structure_is_from": "the Materials Project"}, {"formula": "(H3O)(HF)F", "space_group": "P2_1/c", "share_of_atoms": 0.412, "formation_energy_eV_per_atom": -1.457, "structure_is_from": "the Materials Project"}, {"formula": "O2", "share_of_atoms": 0.059}], "energy_above_that_mixture_meV_per_atom": 26}, "notes_on_the_results": {"notes": ["DFT reaches this structure both by itself and after a learned potential has taken the relaxation's first steps. No distortion of lower symmetry was looked for, except any that an order of spins or orbitals brings, so the crystal may be unstable against one.", "The crystal's relaxation began in space group C2/m with 17 atoms in the primitive cell, and didn't keep that symmetry.", "Through their 6 F, Co1 and Co2 each share corners with 6 Co (Co–F–Co 136 to 155°). Through its 2 O and 4 F, Co3 shares corners with 4 Co (Co–F–Co 136 to 140°).", "The magnetic order is undecided, since the lowest states are too close to rank with confidence.", "Occupations of the d shells' natural orbitals, out of 1 for each spin, with U = 2.3 eV on Co: Co3, majority 1.00 × 4, 0.98 and minority 0.99 × 2, 0.11, 0.07, 0.04; Co1, majority 1.00 × 2, 0.99 × 3 and minority 1.00, 0.28, 0.22, 0.12, 0.11; Co2, majority 1.00 × 2, 0.99 × 3 and minority 1.00, 0.31, 0.18, 0.13, 0.11.", "The electrons with a U may settle in several states, and this is the lowest that a search found in this cell. The orbitals with a U have less symmetry than the starting structure, and the atoms were free to follow.", "The band gap is indirect, from Γ to the zone-boundary point k = (0, 0.5, 0). Both edges of the gap belong to the minority spin. The least direct gap within one spin lies at the zone-boundary point k = (0, 0.5, 0.5). Here k is in the reciprocal axes of the conventional cell."]}, "run_times": {"relaxation_and_ground_state": ["The learned potential PET-OMat, first guess at the structure, which DFT may not use (17 atoms): 9 s on 4 vCPUs (AMD EPYC).", "r²SCAN+U single point, 8 runs (17 atoms): from 10 s (128 k-points, light settings) to 90 s (64 k-points, spin-polarised) on 4 vCPUs (Intel Xeon), summing to 6.3 min.", "r²SCAN+U single point, 17 runs (spin-polarised): from 9 s (17 atoms, 54 k-points) to 40 s (34 atoms, 64 k-points, light settings) on 16 vCPUs, summing to 5.9 min.", "r²SCAN+U search for the lowest filling of the orbitals, 4 runs (17 atoms, 18 k-points, spin-polarised, light settings): 3.6 to 10 min each on 4 vCPUs (Intel Xeon), summing to 29 min.", "r²SCAN+U relaxation, 7 runs (spin-polarised): from 12 s (17 atoms, 54 k-points, 2 steps) to 2.4 min (17 atoms, 120 k-points, 17 steps) on 16 vCPUs (Intel Xeon), summing to 7.0 min.", "r²SCAN+U single point with band energies, 2 runs (17 atoms, 245 k-points, spin-polarised): 46 s (bands at 74 k-points) and 61 s (bands at 366 k-points) on 16 vCPUs (Intel Xeon).", "Together these used 6.3 vCPU-hours."]}}